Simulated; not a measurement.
{"step": "Me-amd* → CH3NC(CH2)NCH3* + H*", "abbreviations": {"Me-amd": "N,N'-dimethylacetamidinate, C4H9N2"}, "face": "θ-CuAl₂(101)", "about": "Part of a network of reactions for the thermal atomic layer deposition of CuAl2 on itself. The slab was cut from the crystal at rev-vdW-DF2's lattice (a = 6.044, c = 4.870 Å), and is 6.3 Å thick, with its lowest 42% of atoms held and Al and Cu outermost. In rev-vdW-DF2 its surface energy is 20% above that of the lowest face that was tried, (001), at chemical potentials midway between those of the film's equilibria with its two neighbouring solids. In rev-vdW-DF2's tests of this slab with Cl, CO and an adatom, a finer k-mesh than the energies' moved an energy of adsorption by up to 0.03 eV (2.5%), a wider cell (where the site was the same) by 0.01 eV (1.1%), and more held layers by 0.11 eV (10.4%), where the percentages are of those energies' mean size. By rev-vdW-DF2's static energies this ending would take up more Al even at the film's Al-poor limit, so a lone fragment here binds to a face that would probably be partly covered. The film is taken to be this form of the crystal, though it may grow in another, or be amorphous.", "method": "Plane-wave PAW DFT in our DFT code. rev-vdW-DF2 made the structures and vibrations, from starts that learned potentials proposed, and r²SCAN+rVV10, optB88-vdW and RPBE are single points on those structures. optB88-vdW is close kin to rev-vdW-DF2, so their agreement shows little, and RPBE has no dispersion, so it binds large fragments too weakly. A star marks what is adsorbed. Each fragment is alone in its cell on a clean face, where a film that grows is crowded and rough. Energies are electronic, with no zero-point energy unless they say so. The slab is Al48Cu24, with its lowest 30 atoms held, in a cell of 1.41 nm² by 22.5 Å, with a dipole correction. Its k-mesh is 2×2 shifted for structures and 3×3 shifted for energies, which are extrapolated from a Gaussian smearing of 0.2 eV. Each energy had a search for lower electronic states. rev-vdW-DF2's also tested for a magnet, and the other methods have spin only where it found one. Wavenumbers are with the slab held still, so by the reduced mass the stretch of a bond to one of its atoms is too low, by up to about half where that atom is much the lighter. Reactants and products are each at their lowest found, and apart, from runs that aren't among those timed here. Atoms count as bonded within 1.22 times the sum of their covalent radii plus 0.1 Å, and hollows of different stacking aren't told apart.", "search": "The learned potential PET-MAD began 18 scans and 40 guesses with the bonds half made, and refined the lowest, which it also tried at 24 other places. Another learned potential climbed from 32 copies of the lowest tops. DFT tried 2 of the lowest paths, and a lower one may exist. Moves between sites and conformers are taken to be faster than the step. One calculator jumped between all these structures, which is the likely cause of any warning on its trajectory's energy.", "known_errors": ["Against 15 barriers of small molecules on Ru, Rh, Ir and NiAl, derived from measurements (three are those of functionals that match molecular beams, one of them RPBE), the mean absolute error was 0.41 eV (46% of the mean size) in rev-vdW-DF2, 0.50 (55%) in r²SCAN+rVV10, 0.35 (39%) in optB88-vdW and 0.16 (18%) in RPBE. On average rev-vdW-DF2 put the 7 from the gas 0.56 eV (77%) too low, the 5 splittings on the surface 0.29 eV (31%) too low and the 3 recombinations 0.28 eV (22%) too high. In rev-vdW-DF2, 29 differences between them of over 0.2 eV (0.87 on average) were 58% off, and 86% had the right sign. So rev-vdW-DF2 missed our pass mark (0.2 eV and 25%, with differences under 50% off and 85% right in sign). RPBE met it. Trends between faces are barely tested. No measured case had a halogen, a precursor or a large ligand, or was on Mo or a silicide.", "A random 162 steps were searched again on PET-MAD alone, about three times as hard and from another seed. In rev-vdW-DF2 its top was over 0.1 eV lower (about 14% of a typical barrier) in 24, and that much higher in 11. Only 10 of the lower ones were converged saddles that lead to the products, and those were at most 0.5 eV lower.", "As a test of the program alone, VASP made r²SCAN+rVV10 single points on the same structures for 1099 steps of smaller fragments without spin. Its barriers differed from our DFT code's by a mean 0.004 eV (0.6% of their mean size), and by at most 0.03."], "outcome": "The top is a saddle that was converged on DFT's forces, with a negative curvature along its mode. DFT relaxations from its two sides gave the structures before and after it. Those could stop at 0.05 eV/Å, so either may be a shelf and no true minimum.", "top_above_the_reactants_eV": {"rev-vdW-DF2": 1.31, "r²SCAN+rVV10": 1.2, "optB88-vdW": 1.36, "RPBE": 1.7, "range": "0.50 eV, 36% of their mean size (0.16 eV without RPBE)"}, "reaction_energy_eV": {"rev-vdW-DF2": 0.53, "r²SCAN+rVV10": 0.5, "optB88-vdW": 0.52, "RPBE": 0.84, "range": "0.34 eV, 57% of their mean size (0.03 eV without RPBE)", "signs": "agree"}, "rates": {"about": "By transition-state theory, at kT/h over the highest in free energy of the top and the two sides, with no tunnelling, diffusion or count of equivalent paths. Where two fragments meet, a constant is per site, and is to be multiplied by both coverages. The adsorbate's atoms vibrate harmonically on a rigid slab, with imaginary modes and those under 50 cm⁻¹ raised to that, which understates the entropy of what is loosely bound.", "°C": [200, 300, 400], "forward": {"rev-vdW-DF2_zero_point_change_to_the_top_eV": -0.22, "rev-vdW-DF2_prefactor_over_the_top_at_300_°C_per_s": "9.1e+11", "log10_rate_constant_per_s": {"rev-vdW-DF2": [0.3, 2.4, 3.9], "r²SCAN+rVV10": [1.5, 3.4, 4.7], "optB88-vdW": [-0.2, 1.9, 3.5], "RPBE": [-3.8, -1.0, 1.0], "range": [5.3, 4.4, 3.7], "range_without_RPBE": [1.7, 1.5, 1.2]}}, "backward": {"rev-vdW-DF2_zero_point_change_to_the_top_eV": -0.06, "rev-vdW-DF2_prefactor_over_the_top_at_300_°C_per_s": "5.4e+12", "log10_rate_constant_per_s": {"rev-vdW-DF2": [5.0, 6.4, 7.4], "r²SCAN+rVV10": [5.9, 7.1, 8.0], "optB88-vdW": [4.4, 5.9, 6.9], "RPBE": [4.2, 5.7, 6.8], "range": [1.7, 1.4, 1.2], "range_without_RPBE": [1.5, 1.2, 1.1]}}}, "in_rev-vdW-DF2": {"apart": {"Me-amd*": "N to 1 Al (×2)", "CH3NC(CH2)NCH3*": "C to 1 Al; N to 2 Al; N to 1 Al and 1 Cu", "H*": "H to 1 Al and 1 Cu"}, "along_the_path": {"before": {"eV_against_the_top_on_the_structures_mesh": -1.31, "parting_C7–H9_Å": 1.1, "bonded": "N to 1 Al (×2)"}, "top": {"eV_against_the_top_on_the_structures_mesh": 0.0, "parting_C7–H9_Å": 1.74, "bonded": "N to 1 Al; H to 1 Cu; N to 1 Al and 1 Cu"}, "after": {"eV_against_the_top_on_the_structures_mesh": -0.45, "parting_C7–H9_Å": 4.03, "bonded": "N to 1 Al; H to 1 Al and 1 Cu; N to 1 Al and 1 Cu"}}, "at_the_top": {"bonds_to_the_slab_Å": {"N5–Al(s)": [1.88], "H9–Cu(s)": [1.75], "N11–Al(s)": [1.98], "N11–Cu(s)": [2.19]}, "own_bonds_Å": {"C1–N5": 1.47, "N5–C6": 1.36, "C6–C7": 1.4, "C6–N11": 1.42, "N11–C12": 1.48}, "bader_charge_e": -1.5, "bader_charges_e": {"C1": 0.32, "N5": -1.38, "C6": 0.78, "C7": -0.09, "N11": -1.3, "C12": 0.3}, "work_function_eV": {"clean": 4.6, "with_it": 4.11}, "d_band_centre_of_the_bonded_atoms_when_clean_eV": -3.3, "largest_move_of_a_slab_atom_Å": 0.33, "wavenumbers_cm-1": "921i 81 106 114 175 187 214 233 270 284 348 381 425 515 575 609 635 738 843 875 945 956 1003 1076 1085 1102 1122 1155 1283 1353 1397 1405 1418 1421 1435 1456 1480 2888 2902 2955 2959 2982 3001 3090 3169", "structure_Å": "C1 0.00 0.00 2.46; H2 0.20 -0.23 3.52; H3 0.32 1.04 2.26; H4 -1.08 -0.05 2.29; N5 0.66 -0.98 1.60; C6 1.99 -1.20 1.82; C7 2.79 -0.29 2.51; H8 2.34 0.51 3.09; H9 3.30 0.66 1.15; H10 3.80 -0.55 2.80; N11 2.58 -2.30 1.15; C12 3.52 -3.04 2.02; H13 2.98 -3.52 2.85; H14 4.32 -2.41 2.42; H15 4.01 -3.83 1.43; Al(s) -0.12 -1.33 -0.08; Cu(s) 4.34 0.45 -0.24; Al(s) 3.33 -1.85 -0.62; Cu(s) 1.36 -3.55 -0.18"}}, "run_times": ["a search for a fragment's poses with the learned potential PET-MAD (87 atoms): 631 s on 16 vCPUs (Intel Xeon).", "a search for a step's saddles with the learned potential PET-MAD (87 atoms): 920 s on 16 vCPUs (Intel Xeon).", "rev-vdW-DF2 search for a saddle and its ends in our DFT code, with the learned potential PET-MAD choosing the steps (87 atoms): 474 s on 16 vCPUs (AMD EPYC).", "rev-vdW-DF2 relaxation of a slab in our DFT code (72 atoms): 53 s on 16 vCPUs (Intel Xeon).", "rev-vdW-DF2 single point on a slab in our DFT code, with a search for lower electronic states, 3 runs (72 to 87 atoms): 18 to 276 s each on 16 vCPUs (AMD EPYC, Intel Xeon).", "r²SCAN+rVV10 single point on a slab in our DFT code, with a search for lower electronic states, 2 runs (72 to 87 atoms): 149 to 152 s each on 16 vCPUs (AMD EPYC, Intel Xeon).", "optB88-vdW single point on a slab in our DFT code, with a search for lower electronic states, 2 runs (72 to 87 atoms): 28 to 135 s each on 16 vCPUs (AMD EPYC, Intel Xeon).", "RPBE single point on a slab in our DFT code, with a search for lower electronic states, 2 runs (72 to 87 atoms): 21 to 125 s each on 16 vCPUs (AMD EPYC, Intel Xeon).", "searches for saddles and their ends with a learned potential, and not DFT (87 atoms): 7 s on one shared H100.", "rev-vdW-DF2 force constants of an adsorbate by finite differences in our DFT code, 3 runs (87 atoms): 376 to 946 s each on 16 vCPUs (AMD EPYC, Intel Xeon)."]}